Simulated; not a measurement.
{"material": "amorphous SiO₂/largely crystalline HfO₂ with an oxide layer of 50% Gd and 50% Ge", "family": "dipole layers between amorphous silica and largely crystalline hafnia", "design": {"dopant": "Ge", "codopant": "Gd", "share": 50}, "added_cations_1e14_per_cm2": {"Gd": 3.63, "Ge": 3.63}, "method": "Learned potentials made this structure. NEP89 quenched the two films, and PET-MAD relaxed them, and then, with every mass set to 25 u, melted the middle of the stack at 5000 K, held it at 3200 K for 4.5 ps, cooled it to 1400 K in 9 ps and then to 100 K, and relaxed it. r²SCAN in VASP at 420 eV (PAW, Γ point, dipole correction) then relaxed it for up to 12 steps, towards 0.12 eV/Å. Atoms tagged 0 stayed where the potentials put them, and those tagged 2 moved as one body. A threshold shift is the vacuum step of a blank, which is the same stack with a layer of HfO₂, less this stack's. The learned potential is poor for open 4f shells, so it melted Y in place of Gd, and only the DFT relaxation tells the two apart. There Gd is trivalent, with its 4f electrons held in the core, so their levels are left out of the gap. Our DFT code has no PAW file of Eu, Gd or Yb with 4f in the core, so VASP calculated these cells. The undoped ones are our DFT code's.", "check_against_measurements": "This method missed its check: for six elements, differences between mean shifts were 0.32 V off, where 0.25 was allowed and predicting no change gives 0.44. That supports a large change's direction, and not its size. The other quantities are unchecked. Measured with Gd alone, in other stacks: about −0.35 V from a cap of unknown dose, though +0.11 V without the gate's silicon overlayer (Caraveo-Frescas et al., Applied Physics Letters, 2012). No measured shift was compared for Ge.", "limits": "There is no silicon channel, gate metal or fixed charge, and the layer was put at the interface by hand. The potentials have no explicit long-range electrostatics. PET-MAD's energies favour large dipoles more than r²SCAN's do, so it probably exaggerates differences between layers. The slab's free faces can set its gap. The melt's height is fixed by an assumed volume for each oxide, which the added thickness mostly repeats.", "note": "This is one small glass. Its step scatters from glass to glass by 0.6 to 1.2 V, depending on the layer, so only the mean of many is a prediction. A state's shares are of its weight inside VASP's PAW spheres, and another division would give other shares.", "zero_of_the_shifts": "The blank only adds HfO₂ to HfO₂, which should shift nothing, yet its vacuum step lies 0.26 ± 0.05 V from that of the stack with no layer, for an unknown cause. So the zero of these shifts is unsure by about that much, and those from the blank were mostly more negative than the measured ones.", "threshold_shift_of_all_cells_V": {"mean": -0.28, "standard_error": 0.069, "cells": 125, "mean_from_the_stack_with_no_layer": -0.024}, "r2SCAN": {"vacuum_step_hafnia_less_silica_eV": -1.068, "slab_gap_eV": 3.86, "highest_filled_state_shares": {"O": 0.92, "Si": 0.0, "Hf": 0.06, "Ge": 0.0, "Gd": 0.01}, "lowest_empty_state_shares": {"O": 0.26, "Si": 0.0, "Hf": 0.56, "Ge": 0.15, "Gd": 0.02}, "threshold_shift_V": -0.794, "largest_force_left_eV_per_angstrom": 0.088, "dopants": {"Gd": {"effective_coordination_number": 5.15, "oxygen_bond_angstrom": 2.285, "share_of_its_oxygens_on_Si": 0.41, "share_of_its_oxygens_on_Hf": 0.53}, "Ge": {"effective_coordination_number": 4.08, "oxygen_bond_angstrom": 1.786, "share_of_its_oxygens_on_Si": 0.06, "share_of_its_oxygens_on_Hf": 0.75}}, "Si_O_Si_bridges": 44, "oxygens_on_one_Si": 8, "O_O_bonds": 0}, "structure_from_the_learned_potentials": {"cell_angstrom": [10.5, 10.5, 29.0], "elements": "O O O O Si O Si O O O O O Si O O Si Si Si O Si Si O O O Si O Si O O Si O O O Si O O O O O Si Si O O Si O O O O O Si Si O O O O O O Si Si O Si O O O Si Si O O Si O O Si O Hf Hf O O O O O O O O O O O O Hf O O Hf Hf O O O Hf Hf O O Hf O Hf Hf O Hf Hf Hf Hf O O Hf O Hf O O O O O O O O O O Hf O O O O Hf Hf Hf Hf O O O O Hf O Hf O O Hf O O O O O O Ge O Ge O Gd O O Gd Ge O O Gd O O Gd O Ge O", "tags": "0100111100100001010001101111000100100000111011001000101111110001101011012121122222111221122212221112111211211122221211112111212221121222222121111111111111111111111111", "positions_angstrom": [[7.958, 3.794, 7.619], [4.548, 9.314, 12.626], [5.118, 6.359, 5.319], [9.864, 5.05, 6.068], [2.884, 9.684, 9.558], [0.803, 2.827, 9.738], [2.908, 4.91, 10.833], [6.612, 10.473, 12.044], [9.252, 0.925, 7.77], [0.346, 1.408, 5.637], [4.297, 5.536, 11.361], [6.62, 9.999, 7.633], [1.799, 3.466, 8.581], [5.679, 4.941, 7.407], [5.818, 0.955, 5.46], [10.175, 6.895, 13.647], [1.825, 1.175, 6.315], [5.884, 8.97, 11.753], [1.164, 7.209, 6.526], [4.845, 2.131, 6.01], [5.746, 4.946, 5.775], [6.396, 3.584, 9.688], [7.85, 2.44, 11.629], [1.703, 10.051, 6.32], [1.026, 1.371, 10.412], [8.205, 3.151, 16.29], [7.706, 6.517, 11.702], [7.114, 5.011, 11.8], [5.318, 7.782, 7.648], [0.31, 5.913, 7.1], [3.46, 8.271, 5.974], [2.402, 4.132, 12.172], [8.858, 8.914, 8.799], [5.643, 9.071, 8.582], [2.522, 8.694, 10.856], [2.117, 8.838, 8.399], [7.311, 4.863, 5.31], [4.976, 3.59, 5.258], [1.847, 2.175, 7.603], [2.095, 8.552, 6.8], [9.315, 7.477, 9.362], [6.95, 1.673, 14.306], [6.008, 8.718, 10.126], [9.296, 1.217, 6.14], [9.09, 6.597, 12.495], [3.062, 3.982, 9.47], [4.357, 10.012, 8.9], [9.771, 6.56, 8.125], [8.094, 6.766, 10.133], [6.4, 3.652, 8.091], [5.002, 7.804, 6.048], [8.697, 2.614, 5.564], [0.005, 7.857, 10.375], [8.28, 0.032, 5.591], [10.485, 0.243, 9.906], [9.16, 0.283, 12.436], [1.869, 6.111, 10.452], [9.134, 10.485, 9.054], [7.928, 0.83, 11.556], [1.117, 7.443, 12.714], [6.719, 10.214, 5.995], [3.318, 1.574, 5.737], [5.481, 2.404, 7.52], [0.925, 1.563, 12.023], [10.497, 0.868, 13.164], [8.514, 4.124, 6.122], [2.449, 0.674, 10.034], [6.064, 8.851, 5.371], [6.7, 3.541, 11.269], [7.938, 0.502, 9.986], [1.253, 4.799, 7.832], [1.395, 7.51, 11.069], [6.543, 2.344, 21.918], [9.311, 9.16, 19.508], [8.008, 2.342, 23.311], [0.856, 10.186, 13.87], [1.958, 3.667, 16.416], [1.29, 5.844, 21.921], [1.29, 9.349, 21.918], [1.293, 2.348, 21.928], [9.266, 9.358, 21.72], [4.054, 7.598, 23.677], [1.241, 0.566, 16.314], [0.431, 5.637, 18.122], [9.718, 8.085, 14.596], [6.86, 4.09, 23.74], [4.017, 9.359, 21.721], [10.477, 9.593, 15.781], [5.587, 5.701, 14.236], [4.052, 4.096, 23.688], [5.43, 7.593, 22.211], [8.012, 5.841, 23.31], [10.203, 4.104, 20.187], [1.615, 7.597, 23.73], [9.268, 2.345, 21.728], [5.424, 0.595, 22.21], [4.298, 2.382, 19.577], [2.898, 9.397, 17.709], [7.842, 5.642, 18.316], [0.174, 0.597, 22.213], [5.377, 9.184, 17.988], [6.726, 7.595, 18.62], [1.593, 7.519, 17.868], [6.865, 7.592, 23.736], [4.0, 5.891, 19.349], [3.889, 9.398, 19.641], [8.013, 9.346, 23.307], [4.422, 4.583, 13.15], [2.3, 0.024, 19.917], [3.011, 1.787, 18.171], [2.762, 5.844, 23.307], [6.54, 9.344, 21.921], [2.761, 2.346, 23.315], [9.3, 4.096, 23.684], [5.193, 4.21, 20.019], [1.608, 0.594, 23.739], [3.059, 5.503, 14.502], [2.952, 6.126, 17.422], [0.076, 7.566, 19.886], [10.0, 2.119, 14.149], [9.299, 0.594, 23.685], [0.395, 2.594, 18.389], [5.301, 4.198, 16.405], [6.938, 3.78, 17.654], [6.857, 0.595, 23.736], [8.007, 2.827, 19.12], [4.05, 0.597, 23.684], [1.612, 4.098, 23.742], [0.177, 7.597, 22.208], [1.344, 0.658, 18.27], [9.367, 5.903, 19.602], [0.176, 4.094, 22.216], [0.209, 9.264, 17.941], [9.267, 5.847, 21.724], [9.304, 7.598, 23.677], [4.02, 5.842, 21.724], [2.761, 9.349, 23.305], [4.017, 2.349, 21.729], [5.424, 4.091, 22.215], [8.046, 8.989, 18.061], [6.541, 5.84, 21.925], [4.494, 5.987, 15.875], [5.287, 7.611, 20.095], [0.11, 5.521, 14.301], [8.893, 0.293, 15.812], [4.345, 0.299, 15.526], [6.713, 7.679, 12.278], [5.064, 0.573, 20.122], [9.553, 2.472, 19.724], [2.778, 7.547, 19.554], [1.409, 4.102, 18.013], [5.554, 2.344, 18.031], [1.441, 3.936, 14.231], [10.051, 0.704, 19.848], [8.092, 7.522, 20.097], [5.13, 1.129, 13.46], [8.436, 1.831, 15.174], [5.368, 6.311, 17.846], [4.335, 8.074, 15.496], [2.663, 8.541, 14.003], [1.559, 8.125, 15.868], [5.423, 3.016, 12.122], [3.957, 2.453, 16.333], [2.717, 4.184, 19.226], [4.32, 9.428, 16.615], [3.753, 2.79, 14.159]]}, "structure_after_r2SCAN": {"cell_angstrom": [10.5, 10.5, 29.0], "elements": "O O O O Si O Si O O O O O Si O O Si Si Si O Si Si O O O Si O Si O O Si O O O Si O O O O O Si Si O O Si O O O O O Si Si O O O O O O Si Si O Si O O O Si Si O O Si O O Si O Hf Hf O O O O O O O O O O O O Hf O O Hf Hf O O O Hf Hf O O Hf O Hf Hf O Hf Hf Hf Hf O O Hf O Hf O O O O O O O O O O Hf O O O O Hf Hf Hf Hf O O O O Hf O Hf O O Hf O O O O O O Ge O Ge O Gd O O Gd Ge O O Gd O O Gd O Ge O", "tags": "0100111100100001010001101111000100100000111011001000101111110001101011012121122222111221122212221112111211211122221211112111212221121222222121111111111111111111111111", "positions_angstrom": [[7.958, 3.794, 7.619], [4.676, 9.212, 12.618], [5.118, 6.359, 5.319], [9.864, 5.05, 6.068], [2.895, 9.678, 9.554], [0.81, 2.833, 9.738], [3.015, 4.908, 10.812], [6.751, 10.396, 12.052], [9.252, 0.925, 7.77], [0.346, 1.408, 5.637], [4.432, 5.524, 11.298], [6.62, 9.999, 7.633], [1.799, 3.466, 8.581], [5.679, 4.941, 7.407], [5.818, 0.955, 5.46], [10.347, 6.849, 13.684], [1.825, 1.175, 6.315], [6.002, 8.908, 11.737], [1.164, 7.209, 6.526], [4.845, 2.131, 6.01], [5.746, 4.946, 5.775], [6.456, 3.558, 9.681], [7.977, 2.412, 11.616], [1.703, 10.051, 6.32], [1.064, 1.369, 10.39], [8.472, 3.102, 16.296], [7.835, 6.462, 11.75], [7.232, 4.959, 11.791], [5.318, 7.782, 7.648], [0.31, 5.913, 7.1], [3.46, 8.271, 5.974], [2.564, 4.141, 12.179], [8.858, 8.914, 8.799], [5.643, 9.071, 8.582], [2.58, 8.688, 10.844], [2.117, 8.838, 8.399], [7.311, 4.863, 5.31], [4.976, 3.59, 5.258], [1.847, 2.175, 7.603], [2.095, 8.552, 6.8], [9.36, 7.488, 9.364], [7.14, 1.612, 14.32], [6.063, 8.703, 10.107], [9.296, 1.217, 6.14], [9.175, 6.548, 12.611], [3.086, 3.966, 9.452], [4.357, 10.012, 8.9], [9.771, 6.56, 8.125], [8.206, 6.742, 10.19], [6.4, 3.652, 8.091], [5.002, 7.804, 6.048], [8.697, 2.614, 5.564], [0.08, 7.857, 10.342], [8.28, 0.032, 5.591], [10.523, 0.24, 9.881], [9.283, 0.259, 12.421], [1.974, 6.111, 10.448], [9.159, 10.481, 9.049], [8.038, 0.798, 11.564], [1.19, 7.392, 12.679], [6.719, 10.214, 5.995], [3.318, 1.574, 5.737], [5.481, 2.404, 7.52], [1.028, 1.552, 11.996], [10.622, 0.847, 13.15], [8.514, 4.124, 6.122], [2.477, 0.682, 9.984], [6.064, 8.851, 5.371], [6.823, 3.497, 11.244], [7.976, 0.497, 9.988], [1.253, 4.799, 7.832], [1.457, 7.504, 11.054], [7.12, 2.324, 21.826], [9.82, 9.151, 19.453], [8.585, 2.322, 23.218], [0.973, 10.195, 13.861], [2.436, 3.718, 16.372], [1.867, 5.824, 21.829], [1.867, 9.329, 21.826], [1.87, 2.327, 21.836], [9.843, 9.337, 21.628], [4.631, 7.578, 23.585], [1.636, 0.568, 16.281], [0.905, 5.637, 18.073], [9.997, 8.027, 14.697], [7.437, 4.07, 23.648], [4.594, 9.338, 21.629], [10.855, 9.593, 15.743], [5.886, 5.477, 14.227], [4.629, 4.076, 23.595], [6.007, 7.572, 22.119], [8.59, 5.821, 23.217], [10.77, 4.108, 20.115], [2.192, 7.577, 23.638], [9.845, 2.325, 21.636], [6.001, 0.574, 22.118], [4.808, 2.339, 19.514], [3.363, 9.373, 17.658], [8.304, 5.653, 18.292], [0.751, 0.577, 22.12], [5.853, 9.161, 17.918], [7.258, 7.588, 18.543], [2.054, 7.534, 17.888], [7.442, 7.572, 23.644], [4.525, 5.893, 19.283], [4.42, 9.389, 19.571], [8.59, 9.326, 23.215], [4.618, 4.555, 13.091], [2.853, 0.035, 19.855], [3.47, 1.814, 18.147], [3.339, 5.824, 23.215], [7.117, 9.324, 21.829], [3.338, 2.326, 23.223], [9.877, 4.076, 23.592], [5.772, 4.18, 19.87], [2.185, 0.574, 23.647], [3.366, 5.753, 14.389], [3.404, 6.115, 17.411], [0.608, 7.539, 19.8], [10.156, 2.13, 14.107], [9.876, 0.574, 23.593], [0.91, 2.586, 18.325], [5.67, 4.197, 16.538], [7.329, 3.764, 17.743], [7.434, 0.574, 23.644], [8.535, 2.899, 19.123], [4.627, 0.577, 23.591], [2.189, 4.078, 23.65], [0.754, 7.577, 22.116], [1.835, 0.636, 18.217], [9.865, 5.884, 19.529], [0.753, 4.074, 22.124], [0.699, 9.263, 17.928], [9.844, 5.827, 21.632], [9.881, 7.578, 23.585], [4.597, 5.822, 21.632], [3.338, 9.329, 23.213], [4.594, 2.329, 21.637], [6.002, 4.071, 22.123], [8.53, 9.036, 18.031], [7.118, 5.82, 21.833], [4.905, 5.921, 15.897], [5.849, 7.582, 20.023], [0.358, 5.479, 14.306], [9.238, 0.261, 15.792], [4.759, 0.256, 15.509], [6.82, 7.622, 12.273], [5.608, 0.548, 20.055], [10.093, 2.477, 19.666], [3.326, 7.546, 19.512], [1.913, 4.119, 17.994], [6.058, 2.23, 17.994], [1.639, 3.83, 14.247], [10.586, 0.695, 19.775], [8.634, 7.519, 20.02], [5.28, 1.042, 13.437], [8.646, 1.773, 15.18], [5.841, 6.37, 17.756], [4.818, 7.97, 15.485], [3.044, 7.975, 14.0], [1.923, 8.093, 15.887], [5.544, 2.961, 12.08], [4.412, 2.406, 16.298], [3.232, 4.207, 19.206], [4.774, 9.363, 16.549], [3.965, 2.862, 14.146]]}, "run_times": ["melt and quench of 2 cells with the learned potential PET-MAD, 64 runs (166 atoms): 2,104 to 4,694 s each on 4 vCPUs (AMD EPYC, Intel Xeon).", "r²SCAN relaxation in VASP, 128 runs (166 atoms): 551 to 18,823 s each on 16 vCPUs (AMD EPYC, Intel Xeon).", "HSE06 single point in VASP, 4 runs (166 atoms): 1,430 to 2,333 s each on 16 vCPUs (AMD EPYC, Intel Xeon)."]}